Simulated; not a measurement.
{"formula": "SiC", "space_group": "P6_3mc", "property": "shifts of the vibrations at Γ with pressure", "method": {"name": "harmonic modes at Γ, from force constants by perturbation theory in r²SCAN, in cells with 2% less and more volume, with the shape and atoms relaxed", "program": "Our DFT code, with our own scripts for the modes and their slopes", "known_error": "In our tests on 14 insulators without moments, half of 62 measured slopes, all under 10 cm⁻¹ per GPa, were met within 0.4, and nine in ten within 1.1."}, "notes": ["A Grüneisen parameter is −d ln ν/d ln V, and a slope is that times the frequency over the bulk modulus, both at zero pressure and 0 K.", "Polar modes are taken at their transverse frequencies.", "In our tests, two codes' Grüneisen parameters differed by up to 0.15 for lines above 170 cm⁻¹, and mostly by up to 0.4 for those from 90 to 150, and none under 90 was compared.", "The remaining notes are on the crystal's structure and ground state.", "The gap in r²SCAN is typically 20 to 30% too narrow, by our tests."], "caution": "The crystal's structure or ground state is in some doubt; see the notes after the results.", "structure": {"cell": {"a": 3.075, "c": 5.048}, "sites": [["Si", "2b", "1/3", "2/3", 0], ["C", "2b", "1/3", "2/3", 0.3758]], "relaxed_in": "r²SCAN", "starting_structure": "a measured one from the Crystallography Open Database"}, "values": {"highest_mode_slope_cm-1_per_GPa": 4.2, "highest_mode_gruneisen_parameter": 1.13, "least_gruneisen_parameter_of_modes_from_50_cm-1": -0.04, "modes": [{"frequency_cm-1": 271, "symmetry": "E2", "allowed_in": "Raman", "gruneisen_parameter": -0.04, "slope_cm-1_per_GPa": 0.0, "kinetic_energy_and_motion": "Si 74%, C 26%"}, {"frequency_cm-1": 605, "symmetry": "B1", "allowed_in": "neither Raman nor infrared", "gruneisen_parameter": 0.97, "slope_cm-1_per_GPa": 2.6, "kinetic_energy_and_motion": "Si 100%"}, {"frequency_cm-1": 764, "symmetry": "E2", "allowed_in": "Raman", "gruneisen_parameter": 1.33, "slope_cm-1_per_GPa": 4.5, "kinetic_energy_and_motion": "C 74%, Si 26%; stretches Si–C"}, {"frequency_cm-1": 773, "symmetry": "A1", "allowed_in": "Raman and infrared", "gruneisen_parameter": 1.14, "slope_cm-1_per_GPa": 3.9, "kinetic_energy_and_motion": "C 70%, Si 30%; stretches Si–C"}, {"frequency_cm-1": 802, "symmetry": "E1", "allowed_in": "Raman and infrared", "gruneisen_parameter": 1.13, "slope_cm-1_per_GPa": 4.0, "kinetic_energy_and_motion": "C 70%, Si 30%; stretches Si–C"}, {"frequency_cm-1": 846, "symmetry": "B1", "allowed_in": "neither Raman nor infrared", "gruneisen_parameter": 1.13, "slope_cm-1_per_GPa": 4.2, "kinetic_energy_and_motion": "C 100%"}], "bulk_modulus_GPa": 228, "percent_change_of_axes_for_1_percent_of_volume": {"a": 0.33, "c": 0.34}}, "measured": ["Measured on SiC (3C, F-43m): bulk modulus 227 GPa (Raman).", "Measured on SiC (cubic, F-43m): bulk modulus 210 GPa (293 K, polycrystal average from single-crystal data).", "Measured on SiC (cubic, F-43m): bulk modulus 225 GPa."], "ground_state": {"method": "r²SCAN", "program": "our DFT code", "energy_above_hull_meV_per_atom": 0, "magnetic_order": "none"}, "notes_on_the_results": {"notes": ["A separate calculation of its harmonic spectrum, by frozen waves, found no imaginary mode at its own wavevectors.", "The remaining notes are on the crystal's structure and ground state.", "Another structure of this formula is level with the crystal within the error of its estimate. The estimate rests on a stored DFT result in VASP's r²SCAN, shifted by a fit to the scale of our DFT code's r²SCAN. Only the shift depends on a structure that a learned potential relaxed."]}, "run_times": {"this_property": ["Our DFT code, r²SCAN relaxation in a fixed cell, 5 runs (4 atoms, 1,152 k-points): from 7 s (2 steps) to 10 s (3 steps) on 4 vCPUs (AMD EPYC), summing to 41 s.", "Our DFT code, r²SCAN DFPT Γ-point phonons with their ground state, 3 runs (4 atoms, 320 k-points): 7 to 8 s each on 4 vCPUs (AMD EPYC), summing to 22 s.", "Together these used 4.2 vCPU-minutes."]}}